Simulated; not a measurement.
{"formula": "Ba3YRh2O9", "space_group": "P-3m1", "property": "band gap", "method": {"name": "HSE06, without phonons or spin–orbit coupling", "program": "dft", "known_error": "In our one test on a magnet of a 4d or 5d metal HSE06's gap was about 2 eV wider than the measured one, and in 44 magnetic insulators of 3d metals it missed by 0.7 eV on average."}, "notes": ["The least direct gap is taken within one spin.", "An atomic sphere holds only a third to three quarters of a 4d or 5d ion's spin.", "The remaining notes are on the crystal's structure and ground state.", "Without a U, r²SCAN can turn an insulating oxide or halide with moments into a metal.", "r²SCAN can give a metal moments that are too large, or that the real one lacks, and can choose the wrong order."], "caution": "Some of these results are doubtful; see the notes after them.", "values": {"band_gap_eV": 0.46, "gap_type": "indirect", "valence_top_at": "L", "conduction_bottom_at": "M", "least_direct_gap_eV": 0.6, "least_direct_gap_at": "M", "sizes_of_the_largest_moments_within_atomic_spheres_μB": {"Rh": 0.86, "O": 0.23}}, "structure": {"cell": {"a": 5.805, "c": 7.141}, "sites": [["Ba", "1a", 0, 0, 0], ["Ba", "2d", "1/3", "2/3", 0.3243], ["Y", "1b", 0, 0, 0.5], ["Rh", "2d", "1/3", "2/3", 0.8411], ["O", "3e", 0.5, 0, 0], ["O", "6i", 0.1769, 0.8231, 0.6813]], "relaxed_in": "r²SCAN", "starting_structure": "a calculated one from the Alexandria database"}, "ground_state": {"method": "r²SCAN", "program": "dft", "energy_above_hull_meV_per_atom": 11, "band_gap_eV": 0.0, "magnetic_order": "ferromagnetic"}, "notes_on_the_results": {"notes": ["Both edges belong to the minority spin.", "HSE06's state is the lower of two that were found with the d or f orbitals filled differently, by 16 meV per atom.", "Its orbitals have less symmetry than the structure, which wasn't relaxed in that state. A distortion would probably widen the gap, and an edge may lie at only some of the k-points that the structure makes equivalent.", "HSE06 can hold up moments and open a false gap in a compound of a 4d or 5d metal that is really a metal, as many ruthenates and molybdates are.", "The remaining notes are on the crystal's structure and ground state.", "The Rh ions lie on a symmetry axis and, by a rough count from the net moment, may have their d level partly filled. Uniform strains that split it led to no clearly lower state, but no run started from a Jahn–Teller distortion that alternates from ion to ion. So r²SCAN could have missed a gap that needs such a distortion, or an order of the orbitals or charges.", "The ground state leaves out spin–orbit coupling, which is strong on Rh, and can change or remove the moments, and with them the order and any gap."]}, "run_times": {"this_property": ["HSE06 single point with band energies, 2 runs (15 atoms, 100 k-points, bands at 8 k-points, spin-polarised): 2.2 to 4.8 min each on 16 vCPUs (AMD EPYC).", "PBEsol+U single point, 4 runs (15 atoms, 18 k-points, spin-polarised): 10 to 24 s each on 4 vCPUs (AMD EPYC), summing to 60 s.", "PBEsol+U search for the lowest filling of the orbitals (15 atoms, 18 k-points, spin-polarised, light settings): 2.8 min on 4 vCPUs (AMD EPYC).", "HSE06 single point with band energies, 2 runs (15 atoms, 100 k-points, bands at 10 k-points, spin-polarised): 17 min each on 16 vCPUs (Intel Xeon).", "Together these used 11 vCPU-hours."]}}